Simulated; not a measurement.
{"formula": "Au3In2Sn", "space_group": "Immm", "property": "Bader charges", "method": {"name": "r²SCAN, with Bader's analysis of the density", "program": "our DFT code", "known_error": "In our tests on over 100 crystals, our DFT code's and VASP's mean charges of an element differed by 0.01 e in the median, and by about 0.3 e at most, in perchlorates, where our DFT code's match a calculation with all the electrons."}, "notes": ["A Bader charge is not an oxidation state: in a salt it's usually smaller, and in an alloy it also counts how the atoms share the space.", "Our own script averages the atoms' charges, and gives any maximum of the density on a bond between two like atoms of a non-metal or metalloid to those atoms.", "Electrons between the atoms, as in an electride, count as an atom's unless the density has a maximum there.", "The values leave out spin–orbit coupling."], "structure": {"cell": {"a": 3.957, "b": 5.692, "c": 12.228}, "sites": [["Au", "2a", 0, 0, 0], ["Au", "4i", 0, 0, 0.3335], ["In", "4j", 0.5, 0, 0.167], ["Sn", "2d", 0.5, 0, 0.5]], "relaxed_in": "r²SCAN", "starting_structure": "a calculated one from the Alexandria database"}, "values": {"mean_charges_e": {"Au": -0.78, "In": 0.77, "Sn": 0.79}, "mean_basin_volumes_Å3": {"Au": 26.3, "In": 19.2, "Sn": 20.5}}, "ground_state": {"method": "r²SCAN", "program": "our DFT code", "energy_above_hull_meV_per_atom": 60, "magnetic_order": "none"}, "run_times": {"this_property": ["Our DFT code, r²SCAN single point with Bader charges (6 atoms, 648 k-points): 36 s on 4 vCPUs (Intel Xeon)."]}}